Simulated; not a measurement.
{"formula": "Ca2BiNbO6", "space_group": "Cmc2_1", "property": "Pockels effect", "method": {"name": "r²SCAN perturbation theory for χ⁽²⁾, the Raman tensors, the Born charges and the vibrations at Γ, in a clamped cell at 0 K and at low optical frequency", "program": "The DFT code, with our own scripts for combining those by Veithen, Gonze and Ghosez's formula", "known_error": "In our tests on ten bulk crystals with gaps over 1.5 eV in r²SCAN, a main entry was typically 16% from the measured one and 0.6 to 1.3 times it, but three or four times off against films of AlN and GaN, and other entries were rougher."}, "notes": ["r is in Voigt's notation, with x, y and z along a, b and c. Symmetry gives the entries that aren't listed, and all change sign in the inverted crystal.", "Each largest value is over all polarisations of the light and directions of the field. The field's sense, which isn't given, is the one that makes r positive, and its parts' signs follow that.", "A field E changes the refractive index n by −n³rE/2.", "Where a cation has a lone pair, as Pb, Bi and Sn can, r²SCAN can greatly overstate the polar distortion, as it did in PbTiO₃ and Sn₂P₂S₆.", "The tests that give the known error had no compound of Bi.", "The values leave out spin–orbit coupling.", "The remaining notes are on the crystal's structure and ground state.", "With spin–orbit coupling a gap in r²SCAN is usually too narrow, so it needn't be nearer the real one than the gap without."], "structure": {"cell": {"a": 8.998, "b": 12.129, "c": 5.645}, "sites": [["Ca", "8b", 0.197, 0.1044, 0], ["Bi", "4a", 0, 0.4127, 0.0168], ["Nb", "4a", 0, 0.186, 0.4606], ["O", "4a", 0, 0.0499, 0.3107], ["O", "4a", 0, 0.1849, 0.7907], ["O", "8b", 0.1518, 0.4943, 0.7553], ["O", "8b", 0.1643, 0.2528, 0.3299]], "relaxed_in": "r²SCAN", "starting_structure": "a calculated one from the Open Quantum Materials Database"}, "values": {"largest_r_pm_per_V": 2.14, "largest_n3r_pm_per_V": 14.9, "largest_n3r_over_the_permittivity_along_the_field_pm_per_V": 0.94, "of_the_largest_r": {"light_polarised": "along b", "field": "along c", "electrons_part_pm_per_V": 0.42, "ions_part_pm_per_V": 1.72, "clamped_permittivity_along_the_field": 15.9, "vibrations_that_give_most": [{"frequency_cm-1": 134, "part_pm_per_V": 0.66, "kinetic_energy": "78% on Bi and 12% on Ca"}, {"frequency_cm-1": 146, "part_pm_per_V": 0.62, "kinetic_energy": "72% on O, 15% on Ca and 13% on Bi"}, {"frequency_cm-1": 245, "part_pm_per_V": 0.61, "kinetic_energy": "87% on O"}]}, "r_pm_per_V": {"r23": 2.14, "r13": 1.67, "r33": -1.47, "r42": 0.94, "r51": 0.29}, "electrons_parts_pm_per_V": {"r23": 0.42, "r13": 0.41, "r33": -0.64, "r42": 0.37, "r51": 0.36}, "ions_parts_pm_per_V": {"r23": 1.72, "r13": 1.26, "r33": -0.83, "r42": 0.57, "r51": -0.07}, "refractive_indices_for_light_polarised": {"along a": 1.895, "along b": 1.907, "along c": 2.041}}, "ground_state": {"method": "r²SCAN", "program": "dft", "energy_above_hull_meV_per_atom": 40, "magnetic_order": "none"}, "notes_on_the_results": {"notes": ["The electrons' response keeps r²SCAN's own gap, which is about 3.6 eV on its k-mesh, though a mesh can miss the band edges. The cell is clamped, as above its acoustic resonances, so the part that a piezoelectric strain adds is left out.", "The product n³r is largest for about the same light and field as r.", "The ratio of n³r to the clamped permittivity along the field is largest for about the same light and field as r.", "The remaining notes are on the crystal's structure and ground state.", "Without spin–orbit coupling, a wide gap in r²SCAN of an oxide of Bi is typically within about 10% of the measured edge of absorption."]}, "run_times": {"this_property": ["r²SCAN DFPT Raman tensors and χ⁽²⁾ with their ground state (20 atoms, 12 k-points, 36-point k-mesh for the density and further k-points of its own for the field's response): 3.3 min on 16 vCPUs (Intel Xeon).", "r²SCAN DFPT Γ-point phonons, permittivity and Born charges with their ground state (20 atoms, 36 k-points, further k-points of its own for the field's response): 47 s on 16 vCPUs (AMD EPYC).", "Together these used 65 vCPU-minutes."]}}